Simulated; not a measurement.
{"formula": "ScCoNiAl", "space_group": "F-43m", "property": "magnetocrystalline anisotropy and orbital moments", "method": {"name": "r²SCAN with spin–orbit coupling, in the projected form, by second variation, summed by tetrahedra", "program": "dft", "known_error": "On 20 ferromagnetic metals in our tests, given their measured structures and orders, it had the measured easy direction for 16 and the anisotropy constant within a factor of two for 10, but another order can reverse its sign. r²SCAN has no unique form for spins that can tilt. On 60 random magnets with small cells, in the DFT code but with smearing, older PAW data and coarser k-meshes, the spin–orbit part in its multicollinear form, which we trust less, differed from the projected form's by a median of 21%, and had the other sign for 6. In the projected form, second variation came within 10% of self-consistent runs for 56 of the 58 of those that had both."}, "notes": ["The anisotropy is for 0 K, and includes the dipolar energy. We haven't tested the orbital moments against measurements.", "The remaining notes are on the crystal's structure and ground state.", "r²SCAN can give a metal moments that are too large, or that the real one lacks, and can choose the wrong order."], "caution": "The crystal's structure or ground state is in some doubt; see the notes after the results.", "structure": {"cell": {"a": 6.014}, "sites": [["Sc", "4a", 0, 0, 0], ["Co", "4c", 0.25, 0.25, 0.25], ["Ni", "4d", 0.75, 0.75, 0.75], ["Al", "4b", 0.5, 0.5, 0.5]], "relaxed_in": "r²SCAN", "starting_structure": "a calculated one from the Open Quantum Materials Database"}, "values": {"anisotropy_constant_MJ_per_m3": -0.28, "anisotropy_energy_meV_per_magnetic_atom": -0.096, "easy_plane_at_right_angles_to": "c", "direction_is_clear_of_the_k_point_error": true, "orbital_moments_μB": {"spins along c": {"Co": 0.046, "Ni": 0.018}, "spins along a": {"Co": 0.048, "Ni": 0.007}}}, "ground_state": {"method": "r²SCAN", "program": "dft", "energy_above_hull_meV_per_atom": 0, "magnetic_order": "antiferromagnetic", "kind_of_order_is_decided_in_this_method": false}, "notes_on_the_results": {"notes": ["In the calculated order, spins are opposed in 2/3 of the Co–Co pairs at 4.25 Å and in none at 6.01 Å. The real crystal's pattern can be another.", "Spin–orbit coupling is added to the collinear state by second variation. In r²SCAN the spin moments within atomic spheres are Co ±1.36, Ni ±0.19 μB.", "The spins lie in the plane at right angles to c. Along c they cost 0.096 meV per magnetic atom more, so K = −0.283 MJ/m³, to within about 0.016 from the k-points and how they are summed. The order has less symmetry than the crystal, and this is for the domain whose spins are reversed by the shortest step along [011] and kept by that along [110].", "In meV per magnetic atom, the energy along a less that along c is made of −0.083 from spin–orbit coupling in second variation with smearing, −0.006 from removing the smearing and −0.008 from the dipolar fields between the atoms (without a sample's shape). Half the change in each element's spin–orbit energy is Sc +0.003, Co −0.046, Ni −0.041, Al +0.001. That splits what two elements cause together equally between them, and would add up to the first part if second order were exact.", "Orbital moments are means over a site's atoms, projected on orthogonalised (Löwdin) atomic orbitals, in second variation, and positive where parallel to the atom's spin.", "The dipolar part is summed over the spin density of the run without spin–orbit coupling. It leaves out each atom's field on itself, taking an atom to be all the points that lie nearest to it. With touching spheres as the atoms, it would be −0.007 meV per magnetic atom, in place of −0.008.", "In its projected form, r²SCAN sees the spin density only along the direction that is being tested, so a tilt of the spins away from that direction has no exchange field.", "The finest k-mesh has 3,456 points. The directions' energies are summed on it by tetrahedra, which have no smearing but converge more slowly with the k-mesh. The density, the spin and orbital moments and the elements' shares have a Gaussian smearing of 0.1 eV. The PAW data and the cutoff, of 561 eV, are the defaults of the DFT code.", "The remaining notes are on the crystal's structure and ground state.", "The magnetic order is undecided, since the lowest states are too close to rank with confidence."]}, "run_times": {"this_property": ["r²SCAN single point (8 atoms, 432 k-points, spin-polarised): 64 s on 4 vCPUs (Intel Xeon).", "NumPy and SciPy, dipolar sum over the spin density: 7 s on 4 vCPUs (Intel Xeon).", "r²SCAN single point with force-theorem magnetic anisotropy, continued from the converged state (8 atoms, 432 k-points, 3,456-point k-mesh for the non-self-consistent bands, spin-polarised): 8.7 min on 4 vCPUs (Intel Xeon).", "Together these used 40 vCPU-minutes."]}}